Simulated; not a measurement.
{"formula": "Ba5In3Ga2Sn", "space_group": "P-6m2", "property": "electric field gradients and quadrupole couplings", "method": {"name": "r²SCAN", "program": "dft", "known_error": "In our tests on 74 crystals, 83 quadrupole couplings of various elements lay typically 10% from the measured ones, and within 25% four times in five, though small ones can be far off."}, "notes": ["The gradients are for atoms at rest. Vzz is the tensor's principal value of largest size. A coupling is the size of eQVzz/h, for the isotope's tabulated quadrupole moment Q (Stone, IAEA, INDC(NDS)-0833, 2021). A site's number counts its element's sites in the structure's order.", "Spin–orbit coupling is left out, which can move the gradients at and beside In and Sn. In our tests it moved some heavy elements' by next to nothing, and Bi's in Bi₂Se₃ by over half.", "At Ba1, Ba2, Ba3, In and Sn, a coarser mesh of k-points may change the gradient by up to a quarter, or by 0.04 × 10²¹ V/m² where it is small."], "values": {"sites": {"Ba1": {"Vzz_1e21_V_per_m2": -5.43, "asymmetry": 0.0, "isotope": "137Ba", "quadrupole_coupling_size_MHz": 31.0, "highest_NQR_line_MHz": 15.5}, "Ba2": {"Vzz_1e21_V_per_m2": -1.17, "asymmetry": 0.0, "isotope": "137Ba", "quadrupole_coupling_size_MHz": 6.67, "highest_NQR_line_MHz": 3.34}, "Ba3": {"Vzz_1e21_V_per_m2": -3.7, "asymmetry": 0.0, "isotope": "137Ba", "quadrupole_coupling_size_MHz": 21.1, "highest_NQR_line_MHz": 10.6}, "In": {"Vzz_1e21_V_per_m2": -6.95, "asymmetry": 0.66, "isotope": "115In", "quadrupole_coupling_size_MHz": 130, "highest_NQR_line_MHz": 20.9}, "Ga": {"Vzz_1e21_V_per_m2": -1.89, "asymmetry": 0.0, "Vzz_axis": "along c", "isotope": "69Ga", "quadrupole_coupling_size_MHz": 7.81, "highest_NQR_line_MHz": 3.91}, "Sn": {"Vzz_1e21_V_per_m2": -1.83, "asymmetry": 0.0}}}, "structure": {"cell": {"a": 6.219, "c": 11.279}, "sites": [["Ba", "1a", 0, 0, 0], ["Ba", "2h", "1/3", "2/3", 0.3221], ["Ba", "2i", "2/3", "1/3", 0.2008], ["In", "3k", 0.8285, 0.1715, 0.5], ["Ga", "2g", 0, 0, 0.3075], ["Sn", "1c", "1/3", "2/3", 0]], "relaxed_in": "r²SCAN", "starting_structure": "a calculated one from the Open Quantum Materials Database"}, "ground_state": {"method": "r²SCAN", "program": "dft", "energy_above_hull_meV_per_atom": 35, "magnetic_order": "none"}, "notes_on_the_results": {"notes": ["By Löwdin's projections, Ga's p orbital along the axis of Vzz holds 0.77 electrons, and the two across it 0.72 each on average. These counts move charge from anions to cations, so they compare only between sites with like neighbours, and to about 0.03 electron. In our tests an imbalance of under 0.2 electron followed the gradient poorly."]}, "run_times": {"this_property": ["r²SCAN single point with electric field gradients (11 atoms, 600 k-points): 16 s on 16 vCPUs (AMD EPYC).", "r²SCAN single point with electric field gradients (11 atoms, 320 k-points): 29 s on 4 vCPUs (AMD EPYC).", "r²SCAN single point (11 atoms, 320 k-points): 38 s on 4 vCPUs (AMD EPYC).", "Together these used 8.7 vCPU-minutes."]}}